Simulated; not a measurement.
{"formula": "La4Si4I3", "space_group": "C2/m", "property": "relaxed structure and formation energy", "method": {"name": "r²SCAN+rVV10", "program": "dft", "known_error": "On compounds with a large volume per atom in our tests, it missed measured formation enthalpies by 0.06 eV per atom and volumes by 1.7% on average. Its competing phases and elements may have used one too. Put on one zero, their energies agreed within 0.13 meV per atom in nine of ten, but about one magnetic run in fifty ended in another state."}, "notes": ["A learned potential took the relaxation's first steps, and DFT finished it. No distortion of lower symmetry was looked for, except any that an order of spins or orbitals brings, so the crystal may be unstable against one.", "The values with spin–orbit coupling rest on a further run, with no atom moved. All the others leave it out.", "The hull is built from a list of measured and predicted phases of these elements, in the same method. Most of those were relaxed by a learned potential and then loosely by DFT, which in a few left the potential's cell as it was.", "The states at the Fermi level are averaged over about 0.1 eV.", "A label such as La1 counts that element's sites, in the structure's order.", "The formation energy is relative to double hcp La, diamond Si and solid I₂.", "Our list of phases has no other structure of this formula, so none was compared."], "values": {"formation_energy_eV_per_atom": -1.213, "energy_above_hull_meV_per_atom": 0, "cohesive_energy_eV_per_atom": 4.9, "band_gap_eV": 0.0, "states_at_fermi_level_per_eV_per_atom": 0.27, "unenhanced_sommerfeld_coefficient_mJ_per_K2_per_mol_of_atoms": 0.63, "density_g_per_cm3": 5.36, "volume_Å3_per_atom": 29.52, "magnetic_order": "none", "formation_energy_with_spin_orbit_eV_per_atom": -1.208, "band_gap_with_spin_orbit_eV": 0.0, "states_at_fermi_level_with_spin_orbit_per_eV_per_atom": 0.26, "dimensions_of_bonding": 3, "is_polar": false, "nearest_neighbours_Å": {"Si–Si": 2.38, "La–Si": 3.0, "La–I": 3.24}, "neighbours": {"La1": "9 Si at 3.17 to 3.27 Å and 1 I at 3.33 Å", "La2": "5 Si (1 at 3.00, 2 at 3.12 and 2 at 3.15 Å), 3 I (2 at 3.24 and 1 at 3.30 Å) and 4 La (1 at 3.93, 1 at 4.02 and 2 at 4.07 Å)", "La3": "4 Si (2 at 3.09 and 2 at 3.12 Å), 4 I (2 at 3.37, 1 at 3.40 and 1 at 3.58 Å) and 1 La at 3.93 Å", "La4": "6 Si (1 at 3.09, 3 at 3.17 and 2 at 3.19 Å) and 3 I (1 at 3.30 and 2 at 3.35 Å)", "Si1 and Si4": "3 Si at 2.42 to 2.43 Å and 6 La at 3.00 to 3.21 Å", "Si2 and Si3": "2 Si at 2.38 to 2.46 Å (116 to 121° apart) and 6 La at 3.09 to 3.27 Å", "I1": "4 La (1 at 3.33, 2 at 3.35 and 1 at 3.40 Å)", "I2": "4 La (1 at 3.30, 2 at 3.37 and 1 at 3.58 Å)", "I3": "3 La (2 at 3.24 and 1 at 3.30 Å) [distorted ILa₃ trigonal pyramid]"}, "lowest_mixture_of_other_formulas": [{"formula": "La5Si5I3", "space_group": "C2/m", "share_of_atoms": 0.591, "formation_energy_eV_per_atom": -1.164, "structure_is_from": "the Materials Project"}, {"formula": "LaSiI", "space_group": "P-3m1", "share_of_atoms": 0.409, "formation_energy_eV_per_atom": -1.28, "structure_is_from": "the Materials Project"}], "energy_above_that_mixture_meV_per_atom": -2}, "structure": {"cell": {"a": 24.465, "b": 4.26, "c": 12.574, "beta": 97.72}, "sites": [["La", "4i", 0.0042, 0, 0.1662], ["La", "4i", 0.1386, 0, 0.7088], ["La", "4i", 0.1442, 0, 0.023], ["La", "4i", 0.4255, 0, 0.5544], ["Si", "4i", 0.0233, 0, 0.591], ["Si", "4i", 0.4043, 0, 0.141], ["Si", "4i", 0.4493, 0, 0.9849], ["Si", "4i", 0.4572, 0, 0.318], ["I", "4i", 0.1333, 0, 0.2899], ["I", "4i", 0.2571, 0, 0.8692], ["I", "4i", 0.2987, 0, 0.4264]], "relaxed_in": "r²SCAN+rVV10", "before_relaxation": {"source": "a calculated one from the Materials Project", "space_group": "C2/m", "cell": {"a": 24.638, "b": 4.28, "c": 12.638, "beta": 97.68}, "sites": [["La", "4i", 0.0036, 0, 0.1646], ["La", "4i", 0.1381, 0, 0.7097], ["La", "4i", 0.1433, 0, 0.0228], ["La", "4i", 0.4264, 0, 0.5541], ["Si", "4i", 0.0236, 0, 0.5909], ["Si", "4i", 0.4044, 0, 0.1408], ["Si", "4i", 0.4492, 0, 0.9851], ["Si", "4i", 0.4572, 0, 0.3171], ["I", "4i", 0.1316, 0, 0.2904], ["I", "4i", 0.2575, 0, 0.869], ["I", "4i", 0.3004, 0, 0.427]]}}, "notes_on_the_results": {"notes": ["Through its 1 to 4 I, each La shares edges with 0 to 2 La, and corners with 3 to 8 La (La–I–La 70 to 140°). That count leaves out Si.", "The relaxed crystal is itself among the listed phases, one from the Materials Project, and the Materials Project or the COD lists a sample in its space group.", "No lower state came from starting with parallel spins."]}, "run_times": {"relaxation_and_ground_state": ["The learned potential PET-MAD, first guess at the structure, which DFT may not use (22 atoms): 11 s on 4 vCPUs (AMD EPYC).", "r²SCAN+rVV10 single point, 5 runs (22 atoms): from 10 s (60 k-points, light settings) to 31 s (144 k-points) on 16 vCPUs (AMD EPYC), summing to 1.9 min.", "r²SCAN+rVV10 relaxation (22 atoms, 60 k-points, 7 steps): 38 s on 16 vCPUs (AMD EPYC).", "r²SCAN+rVV10 single point with band energies (22 atoms, 80 k-points, bands at 96 k-points): 52 s on 16 vCPUs (AMD EPYC).", "r²SCAN+rVV10 single point with density of states (22 atoms, 48 k-points, 384-point k-mesh for the density of states): 45 s on 16 vCPUs (AMD EPYC).", "r²SCAN+rVV10+SOC single point with density of states (22 atoms, 48 k-points, 384-point k-mesh for the density of states): 3.2 min on 16 vCPUs (AMD EPYC).", "Together these used 2.0 vCPU-hours."]}}